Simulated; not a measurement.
{"compound": "Lu(C5Me5)2(allyl)", "formula": "C23H35Lu", "g_per_mol": 486.5, "ligands_with_charges_guessed_from_their_bond_lengths": {"C5Me5": "Cc1c(C)c(C)[c-](C)c1C, bound by 5 C", "allyl": "C=C[CH2-], bound by 3 C"}, "crystal": "The start is a measured structure (at 163 K, Evans et al., 2005, doi:10.1021/om049286x; COD 1100826). As it's used here, it's in I-4 and is made of molecules, with 4 C23H35Lu in a primitive cell.", "method": "Plane-wave PAW DFT in VASP 6.6.1, at 520 eV, without spin–orbit coupling. rev-vdW-DF2 relaxed the crystal, with its cell and in its starting symmetry unless a mode at Γ proved clearly unstable, and the free molecule. r²SCAN-D4, r²SCAN+rVV10 and, in all but the dearest crystals, PBE0-D4 are single points on those structures. The compound is taken to stay this crystal and to evaporate whole: melting, other crystal forms, the loss of a ligand and decomposition weren't calculated, so a value doesn't show that it can be sublimed. Each molecule is in a cube that keeps it over 9 Å from its images, with a dipole correction. The crystal's k-mesh is 2×1×1 for its energies, in a primitive cell of 8.4×16.3×16.3 Å, and repeats over at least 10.5 Å for its relaxation. PBE0's exact exchange is cut off at 7 Å in both phases. No larger or smaller molecule was tried in the vapour. Its vibrations weren't calculated, so it has no vapour pressure, and the crystal's stability is untested.", "known_errors": ["In a check against measurements, rev-vdW-DF2 met our marks for enthalpies and temperatures, but missed our mark for changes between like compounds. They're mostly halides, carbonyls, cyclopentadienyls and β-diketonates, with no amide or alkoxide. Some vibrations, single points and gases' shapes were redone after its first scores.", "On 69 measured crystals the enthalpy's mean error was 13% in rev-vdW-DF2, 13% in r²SCAN-D4, 19% in r²SCAN+rVV10 and 11% in PBE0-D4, with biases of +8%, +3%, +17% and +3%. Part of that is the measurements', as two of one compound differ by 13% on average, in the 39 that have several. In rev-vdW-DF2 the change between 92 like pairs was off by 14 kJ/mol (81% of its mean size), with the right sign in 40 of the 53 changes of 10 kJ/mol or more.", "On 29, the kelvins at which a measured pressure is reached were off by 8%, 12%, 8% and 12%, in that order of methods, and the pressures by a mean 1.0, 1.6, 1.0 and 1.7 powers of ten. For the 16 metal-organics, hypothetical packings included, log10 of the calculated pressure over the measured one averaged +1.2, +1.9, +0.1 and +2.4, and 9 M(acac)3's entropies of sublimation were 12 to 20% too high, which r²SCAN+rVV10's high enthalpies offset.", "Hypothetical packings were off by 24% in 25 enthalpies and 15% in 6 temperatures, in rev-vdW-DF2. The worst temperature, ZrBr4's, was off by -44%.", "A second DFT program, our DFT code, repeated 44 early crystals' static energies on the same structures. It differed by a mean 1.5% in r²SCAN+rVV10, but was always lower in rev-vdW-DF2: by 4 to 7% for compounds with carbon, and by up to 18% for halides.", "In small crystals, 680 eV (six tested) or finer grids (five) moved the static energies by 0.6% at most. Another 3 Å on the least vacuum and the mesh's least repeat (eleven) moved them by up to 0.3%, or 2% in SbI3. A larger cell for the vibrations moved six crystals' entropies by up to 1.6%, and their lowest optical modes by up to 7%, but in 39 whose first cell had forces of over 0.04 eV/Å it moved the entropy by up to 6%, and in 17 of those a low mode by 10 to 58%. ", "For a random 30 early molecules of over 35 atoms, a longer search of the gas's shapes, from another seed, gained at most 0.6 kJ/mol (0.3% of the static energy). "], "spin": {"net_unpaired_electrons": "0", "about": "No other spin of the crystal's own molecule was calculated. The 4f shell of Lu is held in the core, and isn't counted."}, "sublimation": [{"change": "Lu(C5Me5)2(allyl), crystal → Lu(C5Me5)2(allyl), gas", "static_energy_kJ_per_mol": {"rev-vdW-DF2": 129.4, "r²SCAN-D4": 113.1, "r²SCAN+rVV10": 134.9, "PBE0-D4": 104.7, "range": "30.2 kJ/mol, 25% of their mean size"}, "enthalpy_at_298_K_kJ_per_mol_guessed_as_2RT_less": {"rev-vdW-DF2": 124.4, "r²SCAN-D4": 108.1, "r²SCAN+rVV10": 129.9, "PBE0-D4": 99.8, "range": "30.1 kJ/mol, 26% of their mean size"}}], "parts_of_the_first_static_energy_kJ_per_mol": {"parting_the_rigid_molecules_in_rev-vdW-DF2": 133.7, "their_relaxing_in_the_gas_in_rev-vdW-DF2": -4.3, "the_D4_term_of_r²SCAN-D4": 75.7, "the_D4_term_of_PBE0-D4": 120.5}, "in_rev-vdW-DF2": {"mean_bonds_Å": {"measured": {"Lu–C": 2.593}, "relaxed_crystal": {"Lu–C": 2.583}, "gas": {"Lu–C": 2.584}}, "crystal": {"density_g_per_cm3": 1.556, "short_contacts_between_molecules_Å": {"C···H": 2.56, "C···C": 3.31, "H···H": 2.32}, "space_group": "I-4", "hall_symbol": "I -4", "cell_Å_and_degrees": [22.276, 22.276, 8.371, 90.0, 90.0, 90.0], "fractional_sites": "Lu 0.4447 0.7562 0.4346; C 0.3423 0.8103 0.1197; C 0.3036 0.8458 0.4843; C 0.4785 0.8394 0.0800; C 0.4177 0.8946 0.6572; C 0.5235 0.9024 0.4030; C 0.3902 0.6469 0.1505; C 0.7908 0.2005 0.8841; C 0.4979 0.6015 0.3588; C 0.3480 0.7046 0.7394; C 0.4712 0.6368 0.7272; C 0.5526 0.7436 0.3427; C 0.5318 0.7714 0.6270; C 0.5530 0.7327 0.5074; C 0.3828 0.8280 0.2549; C 0.3657 0.8436 0.4147; C 0.4446 0.8436 0.2347; C 0.4172 0.8684 0.4921; C 0.4654 0.8700 0.3798; C 0.3974 0.6584 0.3264; C 0.3539 0.6849 0.4305; C 0.4470 0.6387 0.4211; C 0.3780 0.6837 0.5888; C 0.4350 0.6542 0.5834; H 0.2949 0.8122 0.1557; H 0.3513 0.7650 0.0718; H 0.3473 0.8419 0.0187; H 0.2701 0.8266 0.4027; H 0.2902 0.8928 0.5076; H 0.2999 0.8221 0.5997; H 0.5256 0.8535 0.0945; H 0.4582 0.8688 0.9885; H 0.4786 0.7935 0.0293; H 0.4619 0.8901 0.7151; H 0.3842 0.8731 0.7353; H 0.4069 0.9431 0.6550; H 0.5208 0.9483 0.3529; H 0.5618 0.8806 0.3434; H 0.5347 0.9077 0.5304; H 0.3458 0.6615 0.1078; H 0.4243 0.6700 0.0770; H 0.8943 0.0986 0.6225; H 0.2885 0.7221 0.2662; H 0.7630 0.1595 0.8785; H 0.2695 0.7307 0.4708; H 0.5096 0.6141 0.2352; H 0.4857 0.5533 0.3567; H 0.5389 0.6054 0.4313; H 0.3083 0.7325 0.7145; H 0.3786 0.7314 0.8152; H 0.8328 0.1663 0.3130; H 0.5166 0.6216 0.6940; H 0.4496 0.5994 0.7925; H 0.4762 0.6741 0.8129; H 0.5675 0.7080 0.2618; H 0.5570 0.7894 0.2970; H 0.5323 0.7561 0.7511; H 0.5341 0.8200 0.6104; H 0.5616 0.6862 0.5438"}, "gas": {"Lu(C5Me5)2(allyl)": {"search": "The learned potential OrbMol-v2 relaxed 32 shaken starts, with any groups turned, and no other isomer tried. DFT relaxed the shape that it has in the crystal's start, and the potential's lowest. They ended within 0.3 kJ/mol.", "ligand_atoms_at_bonding_distance": "Lu has 13 C", "dipole_D": 1.49, "structure_Å": "Lu -0.096 0.258 -0.031; C 2.462 -1.504 1.951; C 2.411 -2.201 -1.225; C 2.433 1.601 2.242; C 2.217 0.489 -2.800; C 2.465 2.886 -0.676; C -1.275 -1.558 2.854; C -0.272 -3.439 0.483; C -3.385 0.430 1.655; C -1.386 -2.233 -2.276; C -3.456 0.005 -1.544; C -0.752 2.491 0.960; C -0.821 2.179 -1.525; C -1.407 2.424 -0.277; C 2.217 -0.556 0.813; C 2.179 -0.863 -0.584; C 2.242 0.865 0.948; C 2.166 0.371 -1.304; C 2.236 1.438 -0.359; C -1.519 -1.347 1.387; C -1.002 -2.141 0.317; C -2.462 -0.423 0.838; C -1.572 -1.655 -0.901; C -2.494 -0.612 -0.574; H 2.345 -2.553 1.647; H 1.790 -1.328 2.807; H 3.493 -1.391 2.332; H 2.347 -3.021 -0.500; H 3.421 -2.238 -1.671; H 1.701 -2.418 -2.040; H 2.174 2.667 2.153; H 3.487 1.551 2.573; H 1.824 1.180 3.058; H 1.803 1.443 -3.157; H 1.652 -0.319 -3.293; H 3.256 0.424 -3.174; H 3.505 3.171 -0.439; H 1.812 3.570 -0.108; H 2.311 3.099 -1.744; H -0.391 -2.186 3.033; H -1.126 -0.608 3.395; H -2.134 -2.062 3.335; H 0.460 -3.416 1.302; H -0.995 -4.240 0.725; H 0.251 -3.747 -0.431; H -2.890 0.837 2.549; H -4.250 -0.162 2.006; H -3.791 1.278 1.084; H -0.506 -2.891 -2.328; H -1.261 -1.451 -3.044; H -2.260 -2.836 -2.581; H -3.832 0.981 -1.203; H -4.338 -0.646 -1.685; H -3.004 0.152 -2.537; H -1.346 2.614 1.867; H 0.273 2.862 1.018; H -1.467 2.070 -2.398; H 0.195 2.522 -1.730; H -2.497 2.318 -0.233"}}}, "run_times": ["r²SCAN single point on a molecule, to choose its spin, in VASP (59 atoms): 136 s on 16 vCPUs (AMD EPYC).", "rev-vdW-DF2 relaxation of a crystal and its cell in VASP (236 atoms): 7,937 s on 32 vCPUs (AMD EPYC).", "single points on a crystal, up to r²SCAN+rVV10, in VASP (236 atoms): 1,024 s on 32 vCPUs (Intel Xeon).", "single points on a crystal, up to PBE0, in VASP (236 atoms): 1,861 s on 32 vCPUs (AMD EPYC).", "rev-vdW-DF2 single point on a molecule in its crystal's shape, in VASP (59 atoms): 109 s on 16 vCPUs (Intel Xeon).", "a search of a molecule's shapes, with the learned potential OrbMol-v2 (59 atoms): 349 s on 8 vCPUs (AMD EPYC).", "rev-vdW-DF2 relaxation of a molecule in VASP, 2 runs (59 atoms): 1,358 to 1,474 s each on 16 vCPUs (AMD EPYC).", "single points on a molecule, up to r²SCAN+rVV10, in VASP (59 atoms): 1,167 s on 16 vCPUs (AMD EPYC).", "single points on a molecule, up to PBE0, in VASP (59 atoms): 741 s on 16 vCPUs (AMD EPYC)."]}